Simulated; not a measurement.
{"formula": "Cr(NH3)4ICl2", "space_group": "C2/m", "property": "effective masses", "method": {"name": "r²SCAN+U+rVV10 without spin–orbit coupling or phonons, as the bare bands' conductivity masses, averaged over each edge's carriers at 300 K", "program": "The DFT code and BoltzTraP2 26.3.1"}, "notes": ["A carrier's mass is the harmonic mean over directions.", "The distance to the next band is the least at one k-point, among the states within 0.1 eV of the edge.", "Spin–orbit coupling on its heavy atoms can change the masses markedly.", "The moments are held in their order, which a real crystal may have lost at 300 K. Another order, even of nearly the same energy, can halve or double a heavy mass.", "Values are capped at 50 mₑ. A heavier mass is only rough, and the interpolation's noise can make it far too light.", "These masses can depend strongly on the U, and with the same U two codes differed by a quarter in one of our tests. Real carriers in such a crystal may hop as small polarons, which are left out.", "The remaining notes are on the crystal's structure and ground state.", "In our tests on oxides, the gap in r²SCAN with a U missed measured ones by 0.5 eV on average, and was about as often too wide as too narrow.", "With spin–orbit coupling a gap in r²SCAN+U+rVV10 is usually too narrow, so it needn't be nearer the real one than the gap without.", "r²SCAN+U+rVV10 can choose the wrong magnetic order, or give one to a crystal that really has none."], "caution": "Some of these results are doubtful; see the notes after them.", "structure": {"cell": {"a": 9.803, "b": 8.453, "c": 5.906, "beta": 109.32}, "sites": [["Cr", "2a", 0, 0, 0], ["N", "8j", 0.1281, 0.1725, 0.2208], ["H", "8j", 0.0903, 0.203, 0.3561], ["H", "8j", 0.1369, 0.2751, 0.1359], ["H", "8j", 0.2319, 0.133, 0.2983], ["I", "2d", 0, 0.5, 0.5], ["Cl", "4i", 0.1604, 0, 0.7813]], "relaxed_in": "r²SCAN+U+rVV10 (U = 1 eV on Cr)", "starting_structure": "a calculated one from the Materials Project"}, "values": {"electron_mass_mₑ": 19, "electron_masses_by_direction_mₑ": {"at 14° from the normal to the bc plane": 14, "at 14° from c": 20, "along b": 28}, "electron_density_of_states_mass_mₑ": 9.6, "effective_density_of_conduction_states_at_300_K_per_cm3": 7.5e+20, "distance_to_the_next_conduction_band_of_its_spin_eV": 0.52, "hole_mass_mₑ": 16, "hole_masses_by_direction_mₑ": {"at 22° from c": 9.5, "at 6° from [101]": 16, "along b": "over 50"}, "hole_density_of_states_mass_mₑ": 11, "effective_density_of_valence_states_at_300_K_per_cm3": 8.8e+20, "distance_to_the_next_valence_band_of_its_spin_eV": 0.0}, "ground_state": {"method": "r²SCAN+U+rVV10", "program": "dft", "energy_above_hull_meV_per_atom": 0, "magnetic_order": "antiferromagnetic", "kind_of_order_is_decided_in_this_method": false}, "notes_on_the_results": {"notes": ["Holes: 9.46 mₑ at 22° from c, 16.4 at 6° from [101] and 59 along b, with a harmonic mean of 16.3. Their density-of-states mass, with all bands and valleys, is 10.7 mₑ. At the edge's own wavevector, the next band of its spin lies 0.05 eV lower. Among the states within 0.1 eV of the edge, that vertical distance falls to zero.", "The magnetic cell is twice as large as the crystal's primitive cell. That folds the bands, so the next band can be the same one, brought from another wavevector.", "A check of the slopes at some points suggests that the interpolation makes the holes about 8% too heavy.", "The remaining notes are on the crystal's structure and ground state.", "The magnetic order is undecided, since the lowest states are too close to rank with confidence.", "The gap depends on the order: in r²SCAN+U+rVV10 and on the same k-points, another state, with a net moment of 3.0 μB per formula unit, has a gap that is 0.11 eV narrower."], "on_the_method": {"known_error": "We have no test on magnets or on crystals of molecules or on bands as narrow as its electrons' and holes', whose masses depend strongly on the functional and the U, and whose real carriers often hop as small polarons."}}, "run_times": {"this_property": ["r²SCAN+U+rVV10 single point with band energies, 5 runs (40 atoms, 98 k-points, spin-polarised): from 25 s (bands at 47 k-points) to 1.9 min (bands at 320 k-points) on 16 vCPUs (AMD EPYC), summing to 5.6 min.", "BoltzTraP2, band interpolation and Boltzmann transport (40 atoms, 14 bands, 285 irreducible k-points): 4 s on 4 vCPUs (AMD EPYC).", "Together these used 90 vCPU-minutes."]}}